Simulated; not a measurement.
{"material": "amorphous BDyO₃ on GaN", "family": "amorphous insulators on GaN and silicon carbide", "design": {"channel": "GaN", "host": "Dy", "guest": "B", "share": 0.5, "nitrogen": 0}, "what": "one periodic stack of amorphous BDyO₃ and GaN(0001), with two interfaces", "formula": "Dy23Ga120B23H18N120O78", "method": "Quenched from the melt with the learned potential PET-MAD, and partly relaxed in r²SCAN (our DFT code) with the channel's inner planes held. The barriers use this stack's line-up, HSE06 edges for the channel, and dielectric-dependent PBE0 edges for the vibrating glass. The channel is two mirrored halves, whose backs are capped with hydrogen and face each other across a gap.", "check_against_measurements": {"summary": "Barriers for holes were compared with 18 photoemission values from three groups, mostly of simple oxides on GaN. A change of insulator within one group's values was 0.63 eV off, against 1.03 eV for predicting no change, but among the metal oxides alone it was hardly better than predicting no change. Barriers for electrons failed the same check (1.6 eV off, no better than no change), and oxynitrides, the interface's own dipole and the other properties are unchecked.", "properties": {"barrier for holes": {"bar": "missed, with an error in a change of 0.63 eV, where 0.5 was allowed and predicting no change gives 1.03", "least_change_taken_as_resolved": "0.65 eV"}}, "failed": {"barrier for electrons": "an error in a change of 1.63 eV, against a bar of 0.50 and 1.60 for predicting no change"}}, "known_limit": "Against 12 measured cases on GaN and SiC, ten of this method's conduction edges were within about 0.8 eV, as often high as low. MgO's was about 3 eV too low, and that of an oxide of Al and Ti 1.5 eV too high. So a change in the barrier for electrons between insulators was no better than predicting none. Where our DFT code holds a lanthanide's 4f shell in the core, it uses pslibrary's PAW files with an added f projector. That projector was set by agreement with VASP, so a repeat in VASP isn't wholly independent.", "caveats": ["The learned potential treated Dy as Y. DFT has Dy with its 4f shell in the core, so the edges leave out any 4f levels.", "By our own rule, a cell is partly crystallised if its cations' strongest Bragg peak is over half a perfect crystal's. Glassy ones have 0.15 to 0.4 of it, and some lie between.", "The hybrid's gaps of these glasses can miss those of real films by about 2 eV either way. Silica's is 9.9 eV against a measured 8.9 (Afanas'ev and Stesmans, 2000), and MgO's barriers on GaN are 2.3 eV for holes and 0.1 for electrons, against a measured 1.2 and 2.8 (Supardan and colleagues, 2019)."], "quench_ps": 13.8, "partly_crystallised": false, "strongest_bragg_peak_of_the_cations": 0.204, "barriers_ev": {"electrons": 3.378, "holes": 0.652}, "r2scan_gap_at_one_k_point_ev": 1.309, "largest_force_left_ev_angstrom": 0.12, "structure_from_learned_potential": {"lattice_angstrom": [[9.567, 5.524, 0.0], [-9.567, 5.524, 0.0], [0.0, 0.0, 45.913]], "sites_fractional": [["Ga", 0.9895, 0.4939, 0.6097], ["Ga", 0.1701, 0.8408, 0.6113], ["Ga", 0.9994, 0.0022, 0.6106], ["Ga", 0.1683, 0.3374, 0.6095], ["Ga", 0.3268, 0.6638, 0.6127], ["Ga", 0.3317, 0.1633, 0.6076], ["Ga", 0.4955, 0.4973, 0.6135], ["Ga", 0.6652, 0.8326, 0.6041], ["Ga", 0.5057, 0.0027, 0.6109], ["Ga", 0.6668, 0.3371, 0.6097], ["Ga", 0.8437, 0.6716, 0.6113], ["Ga", 0.8295, 0.1686, 0.6116], ["N", 0.1601, 0.6661, 0.5986], ["N", 0.3388, 0.9991, 0.5958], ["N", 0.1648, 0.1678, 0.5967], ["N", 0.3353, 0.5042, 0.5967], ["N", 0.496, 0.8298, 0.5973], ["N", 0.4985, 0.3344, 0.5971], ["N", 0.6697, 0.6659, 0.5993], ["N", 0.8313, 0.002, 0.597], ["N", 0.6671, 0.1707, 0.5963], ["N", 0.8301, 0.5026, 0.5955], ["N", 0.0048, 0.8404, 0.5964], ["N", 0.9974, 0.3306, 0.5969], ["Ga", 0.1658, 0.6668, 0.5553], ["Ga", 0.334, 0.9992, 0.5539], ["Ga", 0.1662, 0.1669, 0.5541], ["Ga", 0.3342, 0.5011, 0.5547], ["Ga", 0.4974, 0.8326, 0.554], ["Ga", 0.5003, 0.334, 0.5545], ["Ga", 0.667, 0.6642, 0.5546], ["Ga", 0.8347, 0.0021, 0.5538], ["Ga", 0.6667, 0.1673, 0.5543], ["Ga", 0.833, 0.5003, 0.5538], ["Ga", 0.0012, 0.8342, 0.5544], ["Ga", 0.9996, 0.3329, 0.5544], ["N", 0.0, 0.5, 0.5406], ["N", 0.1667, 0.8333, 0.5406], ["N", 0.0, 0.0, 0.5406], ["N", 0.1667, 0.3333, 0.5406], ["N", 0.3333, 0.6667, 0.5406], ["N", 0.3333, 0.1667, 0.5406], ["N", 0.5, 0.5, 0.5406], ["N", 0.6667, 0.8333, 0.5406], ["N", 0.5, 0.0, 0.5406], ["N", 0.6667, 0.3333, 0.5406], ["N", 0.8333, 0.6667, 0.5406], ["N", 0.8333, 0.1667, 0.5406], ["Ga", 0.0, 0.5, 0.498], ["Ga", 0.1667, 0.8333, 0.498], ["Ga", 0.0, 0.0, 0.498], ["Ga", 0.1667, 0.3333, 0.498], ["Ga", 0.3333, 0.6667, 0.498], ["Ga", 0.3333, 0.1667, 0.498], ["Ga", 0.5, 0.5, 0.498], ["Ga", 0.6667, 0.8333, 0.498], ["Ga", 0.5, 0.0, 0.498], ["Ga", 0.6667, 0.3333, 0.498], ["Ga", 0.8333, 0.6667, 0.498], ["Ga", 0.8333, 0.1667, 0.498], ["N", 0.1667, 0.6667, 0.484], ["N", 0.3333, 1.0, 0.484], ["N", 0.1667, 0.1667, 0.484], ["N", 0.3333, 0.5, 0.484], ["N", 0.5, 0.8333, 0.484], ["N", 0.5, 0.3333, 0.484], ["N", 0.6667, 0.6667, 0.484], ["N", 0.8333, 1.0, 0.484], ["N", 0.6667, 0.1667, 0.484], ["N", 0.8333, 0.5, 0.484], ["N", 0.0, 0.8333, 0.484], ["N", 1.0, 0.3333, 0.484], ["Ga", 0.1667, 0.6667, 0.4414], ["Ga", 0.3333, 1.0, 0.4414], ["Ga", 0.1667, 0.1667, 0.4414], ["Ga", 0.3333, 0.5, 0.4414], ["Ga", 0.5, 0.8333, 0.4414], ["Ga", 0.5, 0.3333, 0.4414], ["Ga", 0.6667, 0.6667, 0.4414], ["Ga", 0.8333, 1.0, 0.4414], ["Ga", 0.6667, 0.1667, 0.4414], ["Ga", 0.8333, 0.5, 0.4414], ["Ga", 0.0, 0.8333, 0.4414], ["Ga", 1.0, 0.3333, 0.4414], ["N", 0.0, 0.5, 0.4275], ["N", 0.1667, 0.8333, 0.4275], ["N", 0.0, 0.0, 0.4275], ["N", 0.1667, 0.3333, 0.4275], ["N", 0.3333, 0.6667, 0.4275], ["N", 0.3333, 0.1667, 0.4275], ["N", 0.5, 0.5, 0.4275], ["N", 0.6667, 0.8333, 0.4275], ["N", 0.5, 0.0, 0.4275], ["N", 0.6667, 0.3333, 0.4275], ["N", 0.8333, 0.6667, 0.4275], ["N", 0.8333, 0.1667, 0.4275], ["Ga", 0.0, 0.5, 0.3848], ["Ga", 0.1667, 0.8333, 0.3848], ["Ga", 0.0, 0.0, 0.3848], ["Ga", 0.1667, 0.3333, 0.3848], ["Ga", 0.3333, 0.6667, 0.3848], ["Ga", 0.3333, 0.1667, 0.3848], ["Ga", 0.5, 0.5, 0.3848], ["Ga", 0.6667, 0.8333, 0.3848], ["Ga", 0.5, 0.0, 0.3848], ["Ga", 0.6667, 0.3333, 0.3848], ["Ga", 0.8333, 0.6667, 0.3848], ["Ga", 0.8333, 0.1667, 0.3848], ["N", 0.1667, 0.6667, 0.3709], ["N", 0.3333, 1.0, 0.3709], ["N", 0.1667, 0.1667, 0.3709], ["N", 0.3333, 0.5, 0.3709], ["N", 0.5, 0.8333, 0.3709], ["N", 0.5, 0.3333, 0.3709], ["N", 0.6667, 0.6667, 0.3709], ["N", 0.8333, 1.0, 0.3709], ["N", 0.6667, 0.1667, 0.3709], ["N", 0.8333, 0.5, 0.3709], ["N", 0.0, 0.8333, 0.3709], ["N", 1.0, 0.3333, 0.3709], ["H", 0.3333, 1.0, 0.3487], ["H", 0.1667, 0.1667, 0.3487], ["H", 0.3333, 0.5, 0.3487], ["H", 0.5, 0.8333, 0.3487], ["H", 0.6667, 0.6667, 0.3487], ["H", 0.6667, 0.1667, 0.3487], ["H", 0.8333, 0.5, 0.3487], ["H", 0.0, 0.8333, 0.3487], ["H", 1.0, 0.3333, 0.3487], ["Ga", 0.9946, 0.4976, 0.0004], ["Ga", 0.1688, 0.8372, 0.0018], ["Ga", 0.9993, 0.005, 0.9997], ["Ga", 0.1663, 0.3339, 0.0009], ["Ga", 0.3345, 0.667, 0.0069], ["Ga", 0.3318, 0.1761, 0.0025], ["Ga", 0.51, 0.5083, 0.9987], ["Ga", 0.6765, 0.8388, 0.9979], ["Ga", 0.4943, 0.0045, 0.9987], ["Ga", 0.6733, 0.3389, 0.0001], ["Ga", 0.8377, 0.673, 0.9966], ["Ga", 0.8324, 0.1619, 0.9969], ["N", 0.1651, 0.665, 0.014], ["N", 0.3332, 0.0066, 0.0147], ["N", 0.1633, 0.1684, 0.0158], ["N", 0.3377, 0.5021, 0.0143], ["N", 0.5025, 0.8383, 0.0114], ["N", 0.5061, 0.3381, 0.014], ["N", 0.674, 0.6748, 0.0139], ["N", 0.8335, 0.0029, 0.0149], ["N", 0.6664, 0.1664, 0.012], ["N", 0.8344, 0.5061, 0.0144], ["N", 0.0033, 0.8385, 0.0135], ["N", 0.9967, 0.3319, 0.0129], ["Ga", 0.1647, 0.6659, 0.0574], ["Ga", 0.3337, 0.0013, 0.0569], ["Ga", 0.1653, 0.1658, 0.0573], ["Ga", 0.3344, 0.4983, 0.0572], ["Ga", 0.5033, 0.8361, 0.0564], ["Ga", 0.5017, 0.3345, 0.0564], ["Ga", 0.6686, 0.6681, 0.0558], ["Ga", 0.8337, 0.0008, 0.0564], ["Ga", 0.6677, 0.1671, 0.0555], ["Ga", 0.8329, 0.5015, 0.0564], ["Ga", 0.999, 0.8338, 0.056], ["Ga", 0.9987, 0.332, 0.0559], ["N", 0.0, 0.5, 0.0705], ["N", 0.1667, 0.8333, 0.0705], ["N", 0.0, 0.0, 0.0705], ["N", 0.1667, 0.3333, 0.0705], ["N", 0.3333, 0.6667, 0.0705], ["N", 0.3333, 0.1667, 0.0705], ["N", 0.5, 0.5, 0.0705], ["N", 0.6667, 0.8333, 0.0705], ["N", 0.5, 0.0, 0.0705], ["N", 0.6667, 0.3333, 0.0705], ["N", 0.8333, 0.6667, 0.0705], ["N", 0.8333, 0.1667, 0.0705], ["Ga", 0.0, 0.5, 0.1131], ["Ga", 0.1667, 0.8333, 0.1131], ["Ga", 0.0, 0.0, 0.1131], ["Ga", 0.1667, 0.3333, 0.1131], ["Ga", 0.3333, 0.6667, 0.1131], ["Ga", 0.3333, 0.1667, 0.1131], ["Ga", 0.5, 0.5, 0.1131], ["Ga", 0.6667, 0.8333, 0.1131], ["Ga", 0.5, 0.0, 0.1131], ["Ga", 0.6667, 0.3333, 0.1131], ["Ga", 0.8333, 0.6667, 0.1131], ["Ga", 0.8333, 0.1667, 0.1131], ["N", 0.1667, 0.6667, 0.1271], ["N", 0.3333, 1.0, 0.1271], ["N", 0.1667, 0.1667, 0.1271], ["N", 0.3333, 0.5, 0.1271], ["N", 0.5, 0.8333, 0.1271], ["N", 0.5, 0.3333, 0.1271], ["N", 0.6667, 0.6667, 0.1271], ["N", 0.8333, 1.0, 0.1271], ["N", 0.6667, 0.1667, 0.1271], ["N", 0.8333, 0.5, 0.1271], ["N", 0.0, 0.8333, 0.1271], ["N", 1.0, 0.3333, 0.1271], ["Ga", 0.1667, 0.6667, 0.1697], ["Ga", 0.3333, 1.0, 0.1697], ["Ga", 0.1667, 0.1667, 0.1697], ["Ga", 0.3333, 0.5, 0.1697], ["Ga", 0.5, 0.8333, 0.1697], ["Ga", 0.5, 0.3333, 0.1697], ["Ga", 0.6667, 0.6667, 0.1697], ["Ga", 0.8333, 1.0, 0.1697], ["Ga", 0.6667, 0.1667, 0.1697], ["Ga", 0.8333, 0.5, 0.1697], ["Ga", 0.0, 0.8333, 0.1697], ["Ga", 1.0, 0.3333, 0.1697], ["N", 0.0, 0.5, 0.1836], ["N", 0.1667, 0.8333, 0.1836], ["N", 0.0, 0.0, 0.1836], ["N", 0.1667, 0.3333, 0.1836], ["N", 0.3333, 0.6667, 0.1836], ["N", 0.3333, 0.1667, 0.1836], ["N", 0.5, 0.5, 0.1836], ["N", 0.6667, 0.8333, 0.1836], ["N", 0.5, 0.0, 0.1836], ["N", 0.6667, 0.3333, 0.1836], ["N", 0.8333, 0.6667, 0.1836], ["N", 0.8333, 0.1667, 0.1836], ["Ga", 0.0, 0.5, 0.2263], ["Ga", 0.1667, 0.8333, 0.2263], ["Ga", 0.0, 0.0, 0.2263], ["Ga", 0.1667, 0.3333, 0.2263], ["Ga", 0.3333, 0.6667, 0.2263], ["Ga", 0.3333, 0.1667, 0.2263], ["Ga", 0.5, 0.5, 0.2263], ["Ga", 0.6667, 0.8333, 0.2263], ["Ga", 0.5, 0.0, 0.2263], ["Ga", 0.6667, 0.3333, 0.2263], ["Ga", 0.8333, 0.6667, 0.2263], ["Ga", 0.8333, 0.1667, 0.2263], ["N", 0.1667, 0.6667, 0.2402], ["N", 0.3333, 1.0, 0.2402], ["N", 0.1667, 0.1667, 0.2402], ["N", 0.3333, 0.5, 0.2402], ["N", 0.5, 0.8333, 0.2402], ["N", 0.5, 0.3333, 0.2402], ["N", 0.6667, 0.6667, 0.2402], ["N", 0.8333, 1.0, 0.2402], ["N", 0.6667, 0.1667, 0.2402], ["N", 0.8333, 0.5, 0.2402], ["N", 0.0, 0.8333, 0.2402], ["N", 1.0, 0.3333, 0.2402], ["H", 0.3333, 1.0, 0.2624], ["H", 0.1667, 0.1667, 0.2624], ["H", 0.3333, 0.5, 0.2624], ["H", 0.5, 0.8333, 0.2624], ["H", 0.6667, 0.6667, 0.2624], ["H", 0.6667, 0.1667, 0.2624], ["H", 0.8333, 0.5, 0.2624], ["H", 0.0, 0.8333, 0.2624], ["H", 1.0, 0.3333, 0.2624], ["O", 0.5454, 0.0023, 0.6498], ["Dy", 0.5661, 0.5686, 0.862], ["O", 0.1906, 0.3448, 0.9619], ["B", 0.9713, 0.0308, 0.6756], ["O", 0.5453, 0.5282, 0.9606], ["O", 0.2022, 0.1002, 0.8732], ["Dy", 0.1154, 0.8306, 0.737], ["B", 0.8392, 0.441, 0.9465], ["O", 0.0293, 0.1766, 0.6796], ["B", 0.6007, 0.783, 0.7261], ["Dy", 0.1232, 0.6528, 0.6762], ["O", 0.984, 0.0286, 0.9605], ["B", 0.0257, 0.3455, 0.8444], ["B", 0.677, 0.6315, 0.704], ["O", 0.5543, 0.9262, 0.8899], ["O", 0.5627, 0.5006, 0.7087], ["O", 0.4358, 0.3379, 0.8417], ["B", 0.3167, 0.9496, 0.9474], ["Dy", 0.3615, 0.7825, 0.8684], ["Dy", 0.9939, 0.4576, 0.7957], ["O", 0.2225, 0.8796, 0.6511], ["O", 0.5711, 0.0691, 0.7555], ["O", 0.3216, 0.1319, 0.6472], ["B", 0.4664, 0.0929, 0.765], ["O", 0.4809, 0.197, 0.7825], ["B", 0.1662, 0.2775, 0.6724], ["O", 0.7223, 0.8685, 0.9588], ["O", 0.2433, 0.7664, 0.7123], ["O", 0.8204, 0.3966, 0.693], ["Dy", 0.6332, 0.0911, 0.9217], ["O", 0.7533, 0.6567, 0.68], ["Dy", 0.6108, 0.3967, 0.8076], ["O", 0.0873, 0.8109, 0.8261], ["B", 0.9352, 0.6494, 0.7758], ["O", 0.7453, 0.5425, 0.8489], ["O", 0.0198, 0.3885, 0.7471], ["O", 0.0474, 0.1159, 0.7955], ["O", 0.7072, 0.0649, 0.8248], ["O", 0.5667, 0.6031, 0.8108], ["O", 0.9, 0.0938, 0.7371], ["O", 0.1226, 0.3906, 0.8218], ["O", 0.7989, 0.1517, 0.6514], ["O", 0.8126, 0.1176, 0.9573], ["O", 0.8601, 0.9925, 0.9171], ["O", 0.1952, 0.6834, 0.8968], ["Dy", 0.1748, 0.2131, 0.837], ["Dy", 0.8978, 0.2565, 0.7054], ["B", 0.9434, 0.0025, 0.8094], ["O", 0.3676, 0.0475, 0.6886], ["Dy", 0.7523, 0.056, 0.7755], ["O", 0.0078, 0.2325, 0.86], ["Dy", 0.7752, 0.3743, 0.8757], ["O", 0.6045, 0.534, 0.9049], ["B", 0.3016, 0.0126, 0.6626], ["O", 0.4172, 0.6451, 0.8406], ["O", 0.9693, 0.975, 0.6497], ["O", 0.911, 0.7449, 0.7618], ["O", 0.821, 0.9149, 0.7945], ["O", 0.0598, 0.6549, 0.7693], ["O", 0.3033, 0.6538, 0.6521], ["O", 0.37, 0.6004, 0.7889], ["B", 0.7106, 0.1888, 0.8202], ["Dy", 0.7525, 0.7355, 0.9252], ["O", 0.6699, 0.0846, 0.6944], ["O", 0.7074, 0.3499, 0.9588], ["Dy", 0.1118, 0.0442, 0.915], ["O", 0.9421, 0.4538, 0.6489], ["O", 0.9506, 0.9819, 0.8386], ["O", 0.5593, 0.2328, 0.8995], ["O", 0.4816, 0.4809, 0.6526], ["B", 0.2134, 0.928, 0.8274], ["O", 0.6836, 0.3526, 0.6503], ["Dy", 0.5148, 0.358, 0.9321], ["O", 0.8385, 0.546, 0.7928], ["Dy", 0.7896, 0.019, 0.8699], ["O", 0.7857, 0.2616, 0.795], ["O", 0.2731, 0.3057, 0.6902], ["O", 0.4535, 0.0112, 0.9586], ["Dy", 0.7076, 0.7142, 0.7736], ["O", 0.2741, 0.5052, 0.743], ["O", 0.8736, 0.6916, 0.9579], ["B", 0.141, 0.4571, 0.7319], ["O", 0.9669, 0.4932, 0.9606], ["O", 0.6115, 0.8451, 0.7519], ["O", 0.133, 0.4677, 0.7015], ["O", 0.7303, 0.7832, 0.8728], ["O", 0.3206, 0.215, 0.9638], ["Dy", 0.2542, 0.1516, 0.7707], ["O", 0.3253, 0.9301, 0.8427], ["B", 0.9691, 0.0276, 0.7272], ["Dy", 0.915, 0.7713, 0.8556], ["Dy", 0.4669, 0.293, 0.6812], ["O", 0.0814, 0.025, 0.7384], ["O", 0.6388, 0.2393, 0.836], ["O", 0.3329, 0.0002, 0.7528], ["Dy", 0.412, 0.1444, 0.8625], ["O", 0.1849, 0.359, 0.6489], ["O", 0.8492, 0.4824, 0.9183], ["O", 0.5982, 0.485, 0.7604], ["B", 0.8489, 0.009, 0.9484], ["O", 0.5096, 0.759, 0.7044], ["O", 0.2819, 0.9856, 0.9224], ["O", 0.7844, 0.1957, 0.8904], ["O", 0.2088, 0.8366, 0.9626], ["O", 0.9472, 0.4112, 0.8451], ["O", 0.2787, 0.2837, 0.9203], ["B", 0.2585, 0.2863, 0.9493], ["O", 0.9876, 0.7309, 0.6965], ["O", 0.3044, 0.363, 0.7787], ["O", 0.4469, 0.2826, 0.7299], ["O", 0.9738, 0.8068, 0.9019], ["O", 0.2425, 0.0556, 0.8151], ["O", 0.6959, 0.7325, 0.7238], ["B", 0.5332, 0.4162, 0.7365], ["Dy", 0.3644, 0.5441, 0.6832], ["B", 0.3139, 0.4833, 0.7713], ["O", 0.9198, 0.955, 0.7], ["B", 0.8926, 0.7007, 0.6753], ["O", 0.9275, 0.6886, 0.6472], ["Dy", 0.0573, 0.692, 0.9265], ["B", 0.4473, 0.6151, 0.814], ["Dy", 0.4557, 0.938, 0.7159], ["B", 0.6685, 0.0782, 0.6647], ["B", 0.8137, 0.4013, 0.6639]]}, "structure_after_r2scan": {"lattice_angstrom": [[9.567, 5.524, 0.0], [-9.567, 5.524, 0.0], [0.0, 0.0, 45.913]], "sites_fractional": [["Ga", 0.9885, 0.4911, 0.6107], ["Ga", 0.17, 0.8374, 0.6119], ["Ga", 0.9989, 0.9992, 0.6107], ["Ga", 0.1684, 0.3346, 0.61], ["Ga", 0.3276, 0.6608, 0.613], ["Ga", 0.3315, 0.1599, 0.6085], ["Ga", 0.4956, 0.4941, 0.6139], ["Ga", 0.6654, 0.8307, 0.6049], ["Ga", 0.5063, 0.9999, 0.611], ["Ga", 0.6664, 0.3346, 0.6101], ["Ga", 0.8446, 0.6698, 0.6117], ["Ga", 0.8295, 0.1659, 0.6122], ["N", 0.1599, 0.663, 0.5989], ["N", 0.3388, 0.9963, 0.596], ["N", 0.1654, 0.1653, 0.597], ["N", 0.3352, 0.501, 0.5969], ["N", 0.4961, 0.8271, 0.5972], ["N", 0.4979, 0.3311, 0.5973], ["N", 0.67, 0.664, 0.5994], ["N", 0.8314, 0.0002, 0.597], ["N", 0.6679, 0.1687, 0.5964], ["N", 0.8302, 0.5003, 0.5958], ["N", 0.0056, 0.8382, 0.5964], ["N", 0.9976, 0.3288, 0.5974], ["Ga", 0.1655, 0.6663, 0.5556], ["Ga", 0.334, 0.999, 0.5542], ["Ga", 0.1664, 0.1667, 0.5544], ["Ga", 0.3341, 0.5007, 0.5549], ["Ga", 0.4975, 0.8322, 0.5542], ["Ga", 0.5001, 0.3334, 0.5548], ["Ga", 0.6671, 0.664, 0.5549], ["Ga", 0.8345, 0.0019, 0.5541], ["Ga", 0.6669, 0.1672, 0.5545], ["Ga", 0.8331, 0.5, 0.5541], ["Ga", 0.0014, 0.834, 0.5545], ["Ga", 0.9995, 0.3327, 0.5548], ["N", 0.0, 0.5, 0.5406], ["N", 0.1667, 0.8333, 0.5406], ["N", 0.0, 0.0, 0.5406], ["N", 0.1667, 0.3333, 0.5406], ["N", 0.3333, 0.6667, 0.5406], ["N", 0.3333, 0.1667, 0.5406], ["N", 0.5, 0.5, 0.5406], ["N", 0.6667, 0.8333, 0.5406], ["N", 0.5, 0.0, 0.5406], ["N", 0.6667, 0.3333, 0.5406], ["N", 0.8333, 0.6667, 0.5406], ["N", 0.8333, 0.1667, 0.5406], ["Ga", 0.0, 0.5, 0.498], ["Ga", 0.1667, 0.8333, 0.498], ["Ga", 0.0, 0.0, 0.498], ["Ga", 0.1667, 0.3333, 0.498], ["Ga", 0.3333, 0.6667, 0.498], ["Ga", 0.3333, 0.1667, 0.498], ["Ga", 0.5, 0.5, 0.498], ["Ga", 0.6667, 0.8333, 0.498], ["Ga", 0.5, 0.0, 0.498], ["Ga", 0.6667, 0.3333, 0.498], ["Ga", 0.8333, 0.6667, 0.498], ["Ga", 0.8333, 0.1667, 0.498], ["N", 0.1667, 0.6667, 0.484], ["N", 0.3333, 1.0, 0.484], ["N", 0.1667, 0.1667, 0.484], ["N", 0.3333, 0.5, 0.484], ["N", 0.5, 0.8333, 0.484], ["N", 0.5, 0.3333, 0.484], ["N", 0.6667, 0.6667, 0.484], ["N", 0.8333, 1.0, 0.484], ["N", 0.6667, 0.1667, 0.484], ["N", 0.8333, 0.5, 0.484], ["N", 0.0, 0.8333, 0.484], ["N", 1.0, 0.3333, 0.484], ["Ga", 0.1667, 0.6667, 0.4414], ["Ga", 0.3333, 1.0, 0.4414], ["Ga", 0.1667, 0.1667, 0.4414], ["Ga", 0.3333, 0.5, 0.4414], ["Ga", 0.5, 0.8333, 0.4414], ["Ga", 0.5, 0.3333, 0.4414], ["Ga", 0.6667, 0.6667, 0.4414], ["Ga", 0.8333, 1.0, 0.4414], ["Ga", 0.6667, 0.1667, 0.4414], ["Ga", 0.8333, 0.5, 0.4414], ["Ga", 0.0, 0.8333, 0.4414], ["Ga", 1.0, 0.3333, 0.4414], ["N", 0.0, 0.5, 0.4275], ["N", 0.1667, 0.8333, 0.4275], ["N", 0.0, 0.0, 0.4275], ["N", 0.1667, 0.3333, 0.4275], ["N", 0.3333, 0.6667, 0.4275], ["N", 0.3333, 0.1667, 0.4275], ["N", 0.5, 0.5, 0.4275], ["N", 0.6667, 0.8333, 0.4275], ["N", 0.5, 0.0, 0.4275], ["N", 0.6667, 0.3333, 0.4275], ["N", 0.8333, 0.6667, 0.4275], ["N", 0.8333, 0.1667, 0.4275], ["Ga", 0.0, 0.5, 0.3848], ["Ga", 0.1667, 0.8333, 0.3848], ["Ga", 0.0, 0.0, 0.3848], ["Ga", 0.1667, 0.3333, 0.3848], ["Ga", 0.3333, 0.6667, 0.3848], ["Ga", 0.3333, 0.1667, 0.3848], ["Ga", 0.5, 0.5, 0.3848], ["Ga", 0.6667, 0.8333, 0.3848], ["Ga", 0.5, 0.0, 0.3848], ["Ga", 0.6667, 0.3333, 0.3848], ["Ga", 0.8333, 0.6667, 0.3848], ["Ga", 0.8333, 0.1667, 0.3848], ["N", 0.1667, 0.6667, 0.3709], ["N", 0.3333, 1.0, 0.3709], ["N", 0.1667, 0.1667, 0.3709], ["N", 0.3333, 0.5, 0.3709], ["N", 0.5, 0.8333, 0.3709], ["N", 0.5, 0.3333, 0.3709], ["N", 0.6667, 0.6667, 0.3709], ["N", 0.8333, 1.0, 0.3709], ["N", 0.6667, 0.1667, 0.3709], ["N", 0.8333, 0.5, 0.3709], ["N", 0.0, 0.8333, 0.3709], ["N", 1.0, 0.3333, 0.3709], ["H", 0.3333, 1.0, 0.3487], ["H", 0.1667, 0.1667, 0.3487], ["H", 0.3333, 0.5, 0.3487], ["H", 0.5, 0.8333, 0.3487], ["H", 0.6667, 0.6667, 0.3487], ["H", 0.6667, 0.1667, 0.3487], ["H", 0.8333, 0.5, 0.3487], ["H", 0.0, 0.8333, 0.3487], ["H", 1.0, 0.3333, 0.3487], ["Ga", 0.9937, 0.4963, 0.0002], ["Ga", 0.1682, 0.8339, 0.0022], ["Ga", 0.9987, 0.0042, 0.9997], ["Ga", 0.1657, 0.3329, 0.0009], ["Ga", 0.3335, 0.6663, 0.0064], ["Ga", 0.3314, 0.1752, 0.0029], ["Ga", 0.5106, 0.5073, 0.9984], ["Ga", 0.6755, 0.837, 0.9983], ["Ga", 0.4936, 0.0037, 0.9987], ["Ga", 0.6732, 0.3385, 0.9999], ["Ga", 0.8373, 0.6723, 0.9968], ["Ga", 0.8308, 0.1595, 0.9968], ["N", 0.1636, 0.6621, 0.0146], ["N", 0.3324, 0.0053, 0.0148], ["N", 0.1626, 0.1675, 0.0159], ["N", 0.3377, 0.5015, 0.014], ["N", 0.5018, 0.8377, 0.0116], ["N", 0.5064, 0.3374, 0.0141], ["N", 0.6735, 0.6737, 0.0141], ["N", 0.8329, 0.0017, 0.0151], ["N", 0.6659, 0.1657, 0.012], ["N", 0.834, 0.5052, 0.0144], ["N", 0.0037, 0.8382, 0.0135], ["N", 0.9956, 0.3303, 0.0127], ["Ga", 0.1645, 0.6653, 0.0574], ["Ga", 0.3335, 0.0012, 0.0569], ["Ga", 0.165, 0.1657, 0.0572], ["Ga", 0.3345, 0.4984, 0.0569], ["Ga", 0.503, 0.836, 0.0562], ["Ga", 0.502, 0.3347, 0.0563], ["Ga", 0.6685, 0.668, 0.0558], ["Ga", 0.8336, 0.0006, 0.0564], ["Ga", 0.6675, 0.167, 0.0554], ["Ga", 0.8328, 0.5014, 0.0563], ["Ga", 0.999, 0.8339, 0.0558], ["Ga", 0.9984, 0.3318, 0.0557], ["N", 0.0, 0.5, 0.0705], ["N", 0.1667, 0.8333, 0.0705], ["N", 0.0, 0.0, 0.0705], ["N", 0.1667, 0.3333, 0.0705], ["N", 0.3333, 0.6667, 0.0705], ["N", 0.3333, 0.1667, 0.0705], ["N", 0.5, 0.5, 0.0705], ["N", 0.6667, 0.8333, 0.0705], ["N", 0.5, 0.0, 0.0705], ["N", 0.6667, 0.3333, 0.0705], ["N", 0.8333, 0.6667, 0.0705], ["N", 0.8333, 0.1667, 0.0705], ["Ga", 0.0, 0.5, 0.1131], ["Ga", 0.1667, 0.8333, 0.1131], ["Ga", 0.0, 0.0, 0.1131], ["Ga", 0.1667, 0.3333, 0.1131], ["Ga", 0.3333, 0.6667, 0.1131], ["Ga", 0.3333, 0.1667, 0.1131], ["Ga", 0.5, 0.5, 0.1131], ["Ga", 0.6667, 0.8333, 0.1131], ["Ga", 0.5, 0.0, 0.1131], ["Ga", 0.6667, 0.3333, 0.1131], ["Ga", 0.8333, 0.6667, 0.1131], ["Ga", 0.8333, 0.1667, 0.1131], ["N", 0.1667, 0.6667, 0.1271], ["N", 0.3333, 1.0, 0.1271], ["N", 0.1667, 0.1667, 0.1271], ["N", 0.3333, 0.5, 0.1271], ["N", 0.5, 0.8333, 0.1271], ["N", 0.5, 0.3333, 0.1271], ["N", 0.6667, 0.6667, 0.1271], ["N", 0.8333, 1.0, 0.1271], ["N", 0.6667, 0.1667, 0.1271], ["N", 0.8333, 0.5, 0.1271], ["N", 0.0, 0.8333, 0.1271], ["N", 1.0, 0.3333, 0.1271], ["Ga", 0.1667, 0.6667, 0.1697], ["Ga", 0.3333, 1.0, 0.1697], ["Ga", 0.1667, 0.1667, 0.1697], ["Ga", 0.3333, 0.5, 0.1697], ["Ga", 0.5, 0.8333, 0.1697], ["Ga", 0.5, 0.3333, 0.1697], ["Ga", 0.6667, 0.6667, 0.1697], ["Ga", 0.8333, 1.0, 0.1697], ["Ga", 0.6667, 0.1667, 0.1697], ["Ga", 0.8333, 0.5, 0.1697], ["Ga", 0.0, 0.8333, 0.1697], ["Ga", 1.0, 0.3333, 0.1697], ["N", 0.0, 0.5, 0.1836], ["N", 0.1667, 0.8333, 0.1836], ["N", 0.0, 0.0, 0.1836], ["N", 0.1667, 0.3333, 0.1836], ["N", 0.3333, 0.6667, 0.1836], ["N", 0.3333, 0.1667, 0.1836], ["N", 0.5, 0.5, 0.1836], ["N", 0.6667, 0.8333, 0.1836], ["N", 0.5, 0.0, 0.1836], ["N", 0.6667, 0.3333, 0.1836], ["N", 0.8333, 0.6667, 0.1836], ["N", 0.8333, 0.1667, 0.1836], ["Ga", 0.0, 0.5, 0.2263], ["Ga", 0.1667, 0.8333, 0.2263], ["Ga", 0.0, 0.0, 0.2263], ["Ga", 0.1667, 0.3333, 0.2263], ["Ga", 0.3333, 0.6667, 0.2263], ["Ga", 0.3333, 0.1667, 0.2263], ["Ga", 0.5, 0.5, 0.2263], ["Ga", 0.6667, 0.8333, 0.2263], ["Ga", 0.5, 0.0, 0.2263], ["Ga", 0.6667, 0.3333, 0.2263], ["Ga", 0.8333, 0.6667, 0.2263], ["Ga", 0.8333, 0.1667, 0.2263], ["N", 0.1667, 0.6667, 0.2402], ["N", 0.3333, 1.0, 0.2402], ["N", 0.1667, 0.1667, 0.2402], ["N", 0.3333, 0.5, 0.2402], ["N", 0.5, 0.8333, 0.2402], ["N", 0.5, 0.3333, 0.2402], ["N", 0.6667, 0.6667, 0.2402], ["N", 0.8333, 1.0, 0.2402], ["N", 0.6667, 0.1667, 0.2402], ["N", 0.8333, 0.5, 0.2402], ["N", 0.0, 0.8333, 0.2402], ["N", 1.0, 0.3333, 0.2402], ["H", 0.3333, 1.0, 0.2624], ["H", 0.1667, 0.1667, 0.2624], ["H", 0.3333, 0.5, 0.2624], ["H", 0.5, 0.8333, 0.2624], ["H", 0.6667, 0.6667, 0.2624], ["H", 0.6667, 0.1667, 0.2624], ["H", 0.8333, 0.5, 0.2624], ["H", 0.0, 0.8333, 0.2624], ["H", 1.0, 0.3333, 0.2624], ["O", 0.547, 0.9956, 0.6496], ["Dy", 0.5582, 0.5589, 0.8621], ["O", 0.1872, 0.3396, 0.9619], ["B", 0.9702, 0.0212, 0.6756], ["O", 0.5505, 0.5265, 0.9606], ["O", 0.2019, 0.0954, 0.8733], ["Dy", 0.1115, 0.8169, 0.738], ["B", 0.8385, 0.4404, 0.9462], ["O", 0.0316, 0.1666, 0.6804], ["B", 0.6019, 0.7746, 0.7253], ["Dy", 0.1271, 0.6478, 0.6765], ["O", 0.9802, 0.0255, 0.9605], ["B", 0.0213, 0.3354, 0.8451], ["B", 0.6756, 0.6202, 0.7041], ["O", 0.549, 0.9211, 0.8897], ["O", 0.5599, 0.4907, 0.709], ["O", 0.4294, 0.329, 0.8415], ["B", 0.3109, 0.9402, 0.9487], ["Dy", 0.3587, 0.7749, 0.8677], ["Dy", 0.9901, 0.4442, 0.7956], ["O", 0.2245, 0.8725, 0.6516], ["O", 0.5646, 0.0556, 0.7571], ["O", 0.3242, 0.1252, 0.6479], ["B", 0.4599, 0.0806, 0.7661], ["O", 0.4733, 0.1848, 0.7834], ["B", 0.1679, 0.2678, 0.6727], ["O", 0.7195, 0.8618, 0.9592], ["O", 0.2428, 0.7555, 0.7132], ["O", 0.8122, 0.3804, 0.6936], ["Dy", 0.6289, 0.0841, 0.9216], ["O", 0.7532, 0.6432, 0.6802], ["Dy", 0.605, 0.3887, 0.8076], ["O", 0.0798, 0.8014, 0.8272], ["B", 0.93, 0.6364, 0.7768], ["O", 0.736, 0.533, 0.8492], ["O", 0.02, 0.3767, 0.7468], ["O", 0.0374, 0.1047, 0.7959], ["O", 0.7037, 0.0565, 0.8252], ["O", 0.562, 0.5924, 0.8106], ["O", 0.8973, 0.0821, 0.7371], ["O", 0.1199, 0.3822, 0.8227], ["O", 0.8002, 0.1476, 0.6521], ["O", 0.8051, 0.11, 0.9575], ["O", 0.8533, 0.9853, 0.9172], ["O", 0.1965, 0.6842, 0.8968], ["Dy", 0.1703, 0.2051, 0.8371], ["Dy", 0.898, 0.246, 0.7051], ["B", 0.9356, 0.9912, 0.8102], ["O", 0.3716, 0.0387, 0.6891], ["Dy", 0.7512, 0.0472, 0.7757], ["O", 0.0045, 0.2236, 0.8609], ["Dy", 0.7715, 0.3674, 0.8757], ["O", 0.598, 0.5252, 0.905], ["B", 0.3054, 0.0054, 0.6631], ["O", 0.412, 0.6354, 0.84], ["O", 0.9667, 0.9674, 0.6494], ["O", 0.9053, 0.7323, 0.7631], ["O", 0.8118, 0.9016, 0.7958], ["O", 0.0559, 0.6436, 0.7702], ["O", 0.3048, 0.6462, 0.6523], ["O", 0.3655, 0.5884, 0.7882], ["B", 0.7076, 0.1803, 0.82], ["Dy", 0.747, 0.7271, 0.9253], ["O", 0.6691, 0.0711, 0.6948], ["O", 0.7066, 0.3488, 0.9587], ["Dy", 0.1021, 0.0384, 0.914], ["O", 0.9405, 0.45, 0.65], ["O", 0.9458, 0.9728, 0.8394], ["O", 0.5541, 0.2225, 0.8995], ["O", 0.482, 0.4748, 0.6528], ["B", 0.2054, 0.9182, 0.8279], ["O", 0.6814, 0.3464, 0.6505], ["Dy", 0.5112, 0.3498, 0.9319], ["O", 0.8352, 0.5324, 0.794], ["Dy", 0.7834, 0.011, 0.8699], ["O", 0.7841, 0.2506, 0.7949], ["O", 0.275, 0.2967, 0.6905], ["O", 0.4501, 0.0112, 0.9586], ["Dy", 0.702, 0.7046, 0.7734], ["O", 0.2741, 0.4935, 0.742], ["O", 0.8743, 0.6912, 0.9582], ["B", 0.1403, 0.446, 0.7314], ["O", 0.9656, 0.4925, 0.9605], ["O", 0.6103, 0.837, 0.7511], ["O", 0.1307, 0.4576, 0.701], ["O", 0.7214, 0.7737, 0.8733], ["O", 0.3222, 0.2165, 0.9645], ["Dy", 0.2464, 0.138, 0.7713], ["O", 0.3183, 0.9223, 0.8433], ["B", 0.9653, 0.0146, 0.7272], ["Dy", 0.9049, 0.7601, 0.856], ["Dy", 0.47, 0.2851, 0.6816], ["O", 0.0749, 0.009, 0.739], ["O", 0.6369, 0.2326, 0.8357], ["O", 0.3262, 0.9873, 0.7538], ["Dy", 0.4104, 0.1383, 0.8617], ["O", 0.1852, 0.3503, 0.6494], ["O", 0.8481, 0.4807, 0.9179], ["O", 0.595, 0.4743, 0.7606], ["B", 0.8436, 0.0022, 0.9484], ["O", 0.5104, 0.7499, 0.7037], ["O", 0.2619, 0.9734, 0.9252], ["O", 0.7812, 0.1893, 0.8906], ["O", 0.2141, 0.8201, 0.964], ["O", 0.941, 0.3993, 0.8452], ["O", 0.2749, 0.276, 0.9204], ["B", 0.2554, 0.2808, 0.9494], ["O", 0.9867, 0.7187, 0.697], ["O", 0.2995, 0.3505, 0.7785], ["O", 0.4492, 0.271, 0.7298], ["O", 0.9664, 0.8001, 0.9019], ["O", 0.2343, 0.0459, 0.8156], ["O", 0.6959, 0.7227, 0.7235], ["B", 0.5317, 0.4046, 0.7367], ["Dy", 0.3638, 0.5346, 0.6836], ["B", 0.3117, 0.4717, 0.7706], ["O", 0.9177, 0.9439, 0.6998], ["B", 0.8933, 0.6916, 0.6755], ["O", 0.9305, 0.6874, 0.6472], ["Dy", 0.0586, 0.6931, 0.9265], ["B", 0.4422, 0.604, 0.8135], ["Dy", 0.4561, 0.9271, 0.7174], ["B", 0.6684, 0.0695, 0.6651], ["B", 0.8104, 0.3926, 0.6646]]}, "definitions": "The barrier for holes is the channel's valence edge less the insulator's, and that for electrons is the insulator's conduction edge less the channel's. By our own rule, the glass's valence edge passes over one filled level for every 20 anions, which in oxides usually puts it 0.2 to 0.7 eV under the highest, and with nitrogen can put it further. Its conduction edge passes over up to as many empty levels that are spread over fewer than ten atoms.", "run_times": ["r²SCAN and HSE06 on the channel's crystal in our DFT code (4 atoms): 11 s on 16 vCPUs (Intel Xeon).", "melt, quench and vibrations of the glass with PET-MAD, 6 runs (110 atoms): 1,950 to 2,442 s each on 4 vCPUs (AMD EPYC).", "r²SCAN relaxation of the glass in our DFT code, 6 runs (110 atoms): 220 to 548 s each on 16 vCPUs (Intel Xeon).", "levels of the glass in our DFT code, once with HSE06 and twice with dielectric-dependent PBE0, 6 runs (110 atoms): 208 to 405 s each on 16 vCPUs (AMD EPYC, Intel Xeon).", "melt and quench of the insulator on the channel with PET-MAD, 10 runs (292 atoms): 852 to 3,991 s each on 16 vCPUs (AMD EPYC, Intel Xeon).", "r²SCAN relaxation of the stack in our DFT code, 10 runs (382 atoms): 375 to 1,907 s each on 16 vCPUs (AMD EPYC, Intel Xeon)."]}